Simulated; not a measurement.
{"formula": "Sr2HfS4", "space_group": "P2_1/m", "property": "lattice thermal conductivity", "of": {"temperature_K": 300}, "method": {"name": "harmonic phonons by finite displacements in r²SCAN+rVV10", "program": "Our DFT code for the forces and phonopy 4.13 for the interpolation, with our own scripts for the force constants and sums", "known_error": "In our tests of r²SCAN, 11 of 136 crystals with a measured structure had an imaginary mode, and in 7 crystals whose lowest mode was at 20i to 73i cm⁻¹, VASP's lay within 9 cm⁻¹ of it."}, "notes": ["The values leave out spin–orbit coupling.", "The remaining notes are on the crystal's structure and ground state.", "The gap in r²SCAN+rVV10 is typically 20 to 30% too narrow, by our tests."], "caution": "Some of these results are doubtful; see the notes after them.", "structure": {"cell": {"a": 6.989, "b": 6.869, "c": 8.274, "beta": 108.07}, "sites": [["Sr", "2e", 0.2079, 0.25, 0.0518], ["Sr", "2e", 0.2556, 0.25, 0.5614], ["Hf", "2e", 0.7543, 0.25, 0.1937], ["S", "2e", 0.5559, 0.25, 0.3778], ["S", "2e", 0.5635, 0.25, 0.9038], ["S", "4f", 0.0064, 0.0065, 0.7436]], "relaxed_in": "r²SCAN+rVV10", "starting_structure": "a calculated one from the Alexandria database"}, "values": {"conductivity_W_per_m_K": null}, "ground_state": {"method": "r²SCAN+rVV10", "program": "our DFT code", "energy_above_hull_meV_per_atom": 142, "magnetic_order": "none"}, "notes_on_the_results": {"notes": ["No conductivity was calculated, since the Boltzmann equation needs every phonon to be real.", "There are imaginary modes at 4 of the 8 wavevectors that were calculated. The lowest calculated mode is 61i cm⁻¹ at Γ. It has 80% of its kinetic energy on S and 20% on Sr, and moves the atoms mostly along b. S moves furthest. So the crystal would distort at 0 K, unless zero-point motion prevents it. Heat can make such a structure stable, which harmonic phonons can't show.", "The remaining notes are on the crystal's structure and ground state.", "Another structure of this formula, one from Alexandria in space group Pbam, lies 112 meV per atom below the crystal."]}, "run_times": {"this_property": ["Our DFT code, r²SCAN+rVV10 single point (14 atoms, 48 k-points): 33 s on 4 vCPUs (Intel Xeon).", "Our DFT code, r²SCAN+rVV10 single point, 109 runs: from 11 s (14 atoms, 48 k-points) to 49 s (28 atoms, 24 k-points) on 16 vCPUs (Intel Xeon), summing to 47 min.", "Our DFT code, r²SCAN DFPT permittivity and Born charges with their ground state (14 atoms, 40 k-points, further k-points of its own for the field's response): 39 s on 16 vCPUs (Intel Xeon).", "phonopy, phonon spectrum and thermal properties from given force constants (14 atoms): 4 s on 4 vCPUs (AMD EPYC).", "phonopy, phonon density of states from given force constants (14 atoms): 2 s on 4 vCPUs (AMD EPYC).", "Together these used 13 vCPU-hours."]}}